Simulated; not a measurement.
{"formula": "La2Pt3Al4Si2", "space_group": "Cmmm", "property": "surface energy and work function", "of": {"face": "(0 0 1)", "terminations": ["Pt2Al2Si2, with La2PtAl2 at 2.14 Å beneath it as cut", "La2PtAl2, with Pt2Al2Si2 at 2.14 Å beneath it as cut"]}, "method": {"name": "r²SCAN on a slab", "program": "dft", "known_error": "In our r²SCAN tests, work functions were 0.2 eV too low on average and up to 0.7 (37 faces of 16 crystals), and five elements' mean surface energies within 21% of measurement; compounds' are untested."}, "notes": ["The surface stress is rough: in our test on one face of a metal, it went from 0.8 to 1.9 N/m with the mesh and the thickness.", "The slab's two sides differ, so its energy and stress are their means, and any pair of numbers is in the order of the terminations.", "The slab is bare and stoichiometric. A learned potential (PET-OMat) chose its cut and starting positions, from which r²SCAN relaxed it, with its middle held. A reconstruction may have been missed, and no other thickness was tried.", "The values leave out spin–orbit coupling."], "structure": {"cell": {"a": 4.18, "b": 23.97, "c": 4.28}, "sites": [["La", "4i", 0, 0.1744, 0], ["Pt", "2a", 0, 0, 0], ["Pt", "4j", 0, 0.3785, 0.5], ["Al", "4i", 0, 0.4395, 0], ["Al", "4j", 0, 0.0594, 0.5], ["Si", "4j", 0, 0.277, 0.5]], "relaxed_in": "r²SCAN", "starting_structure": "a calculated one, made by putting other elements into a structure from the Materials Project or the Crystallography Open Database and relaxing it with the learned potential PET-OMat", "slab": {"atoms": 33, "thickness_A": 12.8, "surface_cell": {"a": 4.18, "b": 12.17, "gamma": 99.9}}}, "values": {"mean_surface_energy_J_per_m2": 1.52, "work_function_eV": [4.89, 3.33], "mean_tensile_surface_stress_averaged_over_directions_N_per_m": 0.9, "outer_atoms_move_out_from_slab_middle_A": [{"Pt": -0.12, "Al": -0.1, "Si": 0.1}, {"La": -0.13, "Pt": -0.13, "Al": -0.2}]}, "ground_state": {"method": "r²SCAN", "program": "dft", "energy_above_hull_meV_per_atom": 18, "magnetic_order": "none"}, "notes_on_the_results": {"notes": ["The cut breaks 12.0 La–Si (3.21 to 3.26 Å), 8.0 La–Pt (3.25 Å), 8.0 Pt–Al (2.57 to 2.59 Å) and 4.0 La–Al (3.49 Å) bonds per nm², besides 8.0 Al–Al (2.99 Å) contacts, for the two new faces together."]}, "run_times": {"this_property": ["The learned potential PET-OMat, first guess at the structure, which DFT may not use (11 atoms): 12 s on 4 vCPUs (AMD EPYC).", "The learned potential PET-OMat, screening and relaxations of candidate slabs, 3 runs (at most 112 atoms): from 28 s (1 face) to 3.0 min (15 faces) on 16 vCPUs (Intel Xeon), summing to 4.5 min.", "r²SCAN relaxation in a fixed cell, 4 runs (cell with vacuum): from 14 s (11 atoms, 81 k-points, 4 steps) to 56 s (33 atoms, 27 k-points, 5 steps) on 16 vCPUs, summing to 2.4 min.", "r²SCAN single point, 7 runs: from 9 s (11 atoms, 936 k-points) to 1.9 min (33 atoms, 65 k-points, cell with vacuum) on 16 vCPUs, summing to 6.2 min.", "r²SCAN single point (11 atoms, 169 k-points, cell with vacuum): 80 s on 4 vCPUs (Intel Xeon).", "Together these used 3.6 vCPU-hours.", "These runs were for 4 cuts of its faces together."]}}